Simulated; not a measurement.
{"formula": "V2PdC", "space_group": "R-3m", "property": "electric field gradients and quadrupole couplings", "method": {"name": "r²SCAN", "program": "our DFT code", "known_error": "In our tests on 74 crystals, 83 quadrupole couplings of various elements lay typically 10% from the measured ones, and within 25% four times in five, though small ones can be far off."}, "notes": ["The gradients are for atoms at rest. Vzz is the tensor's principal value of largest size. A coupling is the size of eQVzz/h, for the isotope's tabulated quadrupole moment Q (Stone, IAEA, INDC(NDS)-0833, 2021).", "The gradient at Pd is what is left of large parts that cancel. In our repeats of gradients over 0.3 × 10²¹ V/m² that passed our other checks, our DFT code's and VASP's sizes differed by over a quarter at 3 of 36 sites of Pd and 12 of 55 of Pt."], "caution": "Some of these results are doubtful; see the notes after them.", "structure": {"cell": {"a": 2.878, "c": 19.679}, "sites": [["V", "6c", 0, 0, 0.2226], ["Pd", "3a", 0, 0, 0], ["C", "3b", 0, 0, 0.5]], "relaxed_in": "r²SCAN", "starting_structure": "a calculated one from the Alexandria database"}, "values": {"sites": {"V": {"Vzz_1e21_V_per_m2": 1.49, "asymmetry": 0.0, "Vzz_axis": "along c", "isotope": "51V", "quadrupole_coupling_size_MHz": 1.87, "highest_NQR_line_MHz": 0.401}, "Pd": {"Vzz_1e21_V_per_m2": 4.34, "asymmetry": 0.0, "isotope": "105Pd", "quadrupole_coupling_size_MHz": 69.3, "highest_NQR_line_MHz": 20.8}, "C": {"Vzz_1e21_V_per_m2": 0.1, "asymmetry": 0.0}}}, "ground_state": {"method": "r²SCAN", "program": "our DFT code", "energy_above_hull_meV_per_atom": 28, "magnetic_order": "none"}, "notes_on_the_results": {"notes": ["By Löwdin's projections, V's d orbitals hold 3.85 electrons, and dxy + dx²−y² − (dxz + dyz)/2 − dz² is +0.11, with z along the axis of Vzz. These counts move charge from anions to cations, so they compare only between sites with like neighbours, and to about 0.03 electron. A positive imbalance makes Vzz more positive, but uneven p orbitals, which aren't counted, often outweigh it.", "At Pd and C, a coarser mesh of k-points may change the gradient by up to a quarter, or by 0.04 × 10²¹ V/m² where it is small."]}, "run_times": {"this_property": ["Our DFT code, r²SCAN single point with electric field gradients, 2 runs (4 atoms): 8 s (10,584 k-points) and 19 s (25,600 k-points) on 16 vCPUs (AMD EPYC).", "Our DFT code, r²SCAN single point (4 atoms, 5,488 k-points): 22 s on 4 vCPUs (AMD EPYC).", "Together these used 8.7 vCPU-minutes."]}}